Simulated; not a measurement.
{"formula": "Eu3O4Br", "space_group": "Cmcm", "property": "magnetic ground state among collinear orders", "method": {"name": "r²SCAN", "program": "dft", "known_error": "On compounds whose moments are Eu's in our tests, it told rightly whether a magnet has a net moment or is an antiferromagnet in 40 of 65, gave a net moment to 25 of the 51 antiferromagnets, and gave moments to all 6 that have no magnetic order. Its competing phases and elements may have used any of our builds. Put on one zero, their energies agreed within 0.13 meV per atom in nine of ten, but about one magnetic run in fifty ended in another state."}, "notes": ["The moments are spins alone, and a site's is that within a sphere whose radius is about 0.4 of its atom's shortest bond.", "A label such as Eu1 counts that element's sites, in the structure's order.", "r²SCAN puts Eu's filled 4f levels too high, which narrows the gap of a compound of divalent Eu or closes it, and its volume can be 5% too small. It also binds trivalent Eu too weakly, by about 0.6 eV for each Eu atom beyond its usual error, in our test against measurement.", "Beside the open 4f shell of trivalent Ce, Eu or Yb, the gap in r²SCAN usually opens at the 4f levels, and was 4 to 8 times too narrow in our tests on five oxides."], "caution": "Some of these results are doubtful; see the notes after them.", "structure": {"cell": {"a": 4.125, "b": 12.085, "c": 11.771}, "sites": [["Eu", "4c", 0, 0.3774, 0.25], ["Eu", "8f", 0, 0.322, 0.6001], ["O", "4c", 0, 0.5646, 0.25], ["O", "4c", 0, 0.8017, 0.25], ["O", "8f", 0, 0.2674, 0.0886], ["Br", "4a", 0, 0, 0]], "relaxed_in": "r²SCAN", "starting_structure": "a calculated one from the Materials Project"}, "values": {"magnetic_order": "ferromagnetic", "kind_of_order_is_decided_in_this_method": false, "net_moment_μB_per_formula_unit": 18.0, "magnetisation_T": 1.43, "site_moments_μB": {"Eu1": 5.95, "Eu2": 5.95, "O1": -0.14, "O2": -0.12, "O3": -0.13}, "list_of_orders": [{"order": "parallel spins", "energy_meV_per_magnetic_atom": 0}, {"order": "spins opposed in none of the Eu2–Eu2 pairs at 3.53 Å, none at 3.58 Å, none of the Eu1–Eu2 pairs at 3.63 Å, all at 4.04 Å, none at 4.18 Å and all of the Eu2–Eu2 pairs at 6.41 Å", "energy_meV_per_magnetic_atom": 4.0}, {"order": "spins opposed in none of the Eu2–Eu2 pairs at 3.53 Å, none at 3.58 Å, half of the Eu1–Eu2 pairs at 3.63 Å, half at 4.04 Å, half at 4.18 Å and none of the Eu2–Eu2 pairs at 6.41 Å", "energy_meV_per_magnetic_atom": 7.2}]}, "ground_state": {"method": "r²SCAN", "program": "dft", "energy_above_hull_meV_per_atom": 8}, "notes_on_the_results": {"notes": ["By their coarse meshes of k-points, the list's energies can be several meV off.", "Its Eu has a moment of about 6 μB, which marks it as trivalent, or nearly so. The real trivalent ion has no moment in its ground state, since its orbital moment, which is left out here, cancels its spin. r²SCAN also puts its one empty majority-spin 4f level at or just above the Fermi level, which closes any real gap or makes it far too narrow.", "The magnetic order is undecided, since the lowest states are too close to rank with confidence. One of them has opposed spins and no net moment, and the values are for another. The pairs that Br bridges at over 140° are Eu–Br–Eu at 6.41 Å (180°).", "This is the lowest state found from 23 collinear starts. The list's distances and energies, per Eu, are from rougher runs with fewer k-points, on the structure relaxed from parallel spins. With the full k-points, and relaxed only where that promised a gain, the best other state lies 4.0 meV per Eu higher. The list leaves out further states, from +9.3 up."]}}